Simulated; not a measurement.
{"formula": "Sc3SnB", "space_group": "Pm-3m", "property": "Seebeck coefficient against doping and temperature", "of": {"carriers": "electrons"}, "method": {"name": "Boltzmann equation at a constant relaxation time, on r²SCAN's bands with spin–orbit coupling", "program": "The DFT code and BoltzTraP2 26.3.1", "known_error": "In our tests on six undoped semimetals at 300 K, it had the wrong sign in four, and missed the measured coefficients by 9 to 177 μV/K. In later tests with the DFT code on ScAs and WSi₂, whose bands overlap by over 1 eV, it had the right signs, and missed their small coefficients by up to 7 μV/K. Our only test on a doped crystal whose bands overlap by over 0.1 eV in r²SCAN was Cu₃SbSe₄, which is really a semiconductor, and there it missed measured coefficients by up to 340 μV/K."}, "notes": ["BoltzTraP2 interpolated the bands from 391 k-points that symmetry leaves distinct, and misses further points near the edges by about 2 meV.", "Each mass is that of one parabolic band with as many electrons and the same conductivity or Seebeck coefficient. Those are of the electrons alone, and count the undoped crystal's own among them.", "While one sign of carrier conducts, the coefficient depends on how the relaxation time changes with energy, and not on its length. The second set of values has scattering in proportion to the density of states, which in doped crystals missed measurements by more, nearly always falling short, and sometimes had the wrong sign. Among undoped semimetals it had the measured sign in CoSi, NbP, NbAs, TaAs and ScAs, but on r²SCAN's bands not in Fe₂VAl.", "Doping only moves the Fermi level in the static crystal's bands, which is crude at 10²¹ per cm³. Phonon drag and polarons are left out, and whether the crystal can be so doped or so heated isn't calculated."], "caution": "Some of these results are doubtful; see the notes after them.", "structure": {"cell": {"a": 4.647}, "sites": [["Sc", "3c", 0, 0.5, 0.5], ["Sn", "1a", 0, 0, 0], ["B", "1b", 0.5, 0.5, 0.5]], "relaxed_in": "r²SCAN", "starting_structure": "a measured one from the Crystallography Open Database"}, "values": {"net_doping_per_cm3": [1e+18, 1e+19, 1e+20, 1e+21], "seebeck_coefficient_microvolt_per_K": {"300 K": [36, 36, 35, -17], "600 K": [37, 36, 33, -12], "900 K": [35, 34, 31, -8]}, "seebeck_coefficient_with_scattering_by_density_of_states_microvolt_per_K": {"300 K": [26, 25, 21, -32], "600 K": [18, 18, 14, -20], "900 K": [18, 17, 15, -8]}, "conductivity_over_relaxation_time_1e18_per_ohm_m_s": {"300 K": [47, 47, 45, 40], "600 K": [52, 52, 51, 47], "900 K": [59, 59, 58, 56]}, "undoped_seebeck_coefficient_microvolt_per_K": {"300 K": 36, "600 K": 37, "900 K": 35}, "undoped_seebeck_coefficient_with_scattering_by_density_of_states_microvolt_per_K": {"300 K": 26, "600 K": 18, "900 K": 18}, "undoped_conductivity_over_relaxation_time_1e18_per_ohm_m_s": {"300 K": 47, "600 K": 52, "900 K": 59}, "undoped_carriers_of_each_sign_per_cm3": {"300 K": 3.1e+20, "600 K": 4.7e+20, "900 K": 6.7e+20}, "fermi_level_above_the_conduction_band_bottom_eV": {"300 K": [0.08, 0.08, 0.09, 0.17], "600 K": [0.09, 0.09, 0.1, 0.18], "900 K": [0.09, 0.09, 0.1, 0.18]}, "conductivity_mass_in_electron_masses": {"300 K": [0.4, 0.4, 0.43, 0.76], "600 K": [0.59, 0.59, 0.61, 0.81], "900 K": [0.74, 0.75, 0.76, 0.89]}, "seebeck_mass_in_electron_masses": {"300 K": [1.1, 1.1, 1.1, 1.2], "600 K": [1.2, 1.2, 1.2, 1.3], "900 K": [1.3, 1.3, 1.3, 1.4]}, "highest_power_factor_over_relaxation_time_1e10_W_per_m_K2_s": {"300 K": 1.1, "600 K": 0.64, "900 K": 0.35}, "doping_at_that_power_factor_per_cm3": {"300 K": 1e+21, "600 K": 1e+21, "900 K": 1e+21}, "seebeck_coefficient_at_that_power_factor_microvolt_per_K": {"300 K": -17, "600 K": -12, "900 K": -8}, "overlap_of_these_bands_eV": 0.15}, "ground_state": {"method": "r²SCAN", "program": "dft", "energy_above_hull_meV_per_atom": 0, "magnetic_order": "none"}, "notes_on_the_results": {"notes": ["The undoped crystal's own electrons and holes change the coefficient by 10 μV/K or more up to 10²¹ per cm³ at 300 K, up to 10²¹ at 600 K and up to 10²¹ at 900 K, and the second set's often at heavier doping and lower temperature too. Those values, of which some even have their sign reversed, hang on the overlap, and on giving electrons and holes the same relaxation time. r²SCAN can close a real gap. HSE06 gives these bands no gap.", "The bands have an overlap of 0.15 eV, against an overlap of 0.16 eV without spin–orbit coupling. A narrow gap or an overlap can change much with the method, and these results with it.", "Within 0.3 eV of their bottom, the conduction bands have minima at a point near k = (0.23, 0, 0) (6 valleys) and at a point near k = (0.08, 0.08, 0) (12 valleys, 0.01 eV higher). Here k is in the reciprocal axes of the conventional cell. Valleys with a barrier of under 15 meV between them count as one.", "If the real crystal has a gap, even HSE06 may leave it too narrow or closed, since the structure was relaxed without one, which can move the bonds that set it.", "The undoped values hang on the overlap, and the coefficient above all on the assumption that electrons and holes have the same relaxation time.", "The highest power factor is sought among the dopings of 10¹⁷ to 10²¹ per cm³ that give the coefficient the carriers' own sign, and leave the Fermi level within 0.5 eV of the overlap. At 300, 600 and 900 K it is still rising at one of those limits. At 300, 600 and 900 K its coefficient is under 100 μV/K in size, so the carriers' own conduction of heat would leave a poor thermoelectric.", "The remaining notes are on the crystal's structure and ground state.", "Its volume ends 5% larger than in the measured structure from which it began, which is beyond the usual error."]}, "run_times": {"this_property": ["r²SCAN+SOC single point with band energies (5 atoms, 500 k-points, bands at 28 k-points): 14 s on 4 vCPUs (AMD EPYC).", "r²SCAN+SOC single point with band energies, 3 runs (5 atoms, 500 k-points): from 5 s (bands at 55 k-points) to 13 s (bands at 238 k-points) on 16 vCPUs (AMD EPYC), summing to 26 s.", "BoltzTraP2, band interpolation and Boltzmann transport (5 atoms, 9 bands, 391 irreducible k-points): 19 s on 4 vCPUs (AMD EPYC).", "BoltzTraP2, band interpolation and search for valleys (5 atoms, 9 bands, 391 irreducible k-points): 18 s on 4 vCPUs (AMD EPYC).", "Together these used 10 vCPU-minutes."]}}